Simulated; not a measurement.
{"formula": "RbIn3S5", "space_group": "P2/m", "property": "surface energy and band edges", "of": {"face": "(1 0 1)", "termination": "half a plane of Rb, with Rb at 0.48 Å and S at 0.96 Å beneath it as cut"}, "method": {"name": "r²SCAN+rVV10 on a slab, with HSE06 for the band edges that are marked so", "program": "dft", "known_error": "In our tests on ten faces, ionisation energies were on average 0.4 eV off in HSE06 and 0.8 in r²SCAN, and up to 1.1 and 1.7 too low (MgO), and seven faces' affinities 0.3 and 0.4 eV off on average, and up to 0.9 and 1.2; the surface energy is untested."}, "notes": ["The cut leaves half of one plane on each side, and a face that ends in a whole plane can have very different values.", "The cut breaks 14.9 Rb–S (3.52 to 3.73 Å) and 4.6 In–S (2.57 to 2.99 Å) bonds per nm², for the two new faces together.", "The slab is bare and stoichiometric. A learned potential (PET-OMat) chose its cut and starting positions, from which r²SCAN+rVV10 relaxed it, with its middle held. A reconstruction may have been missed.", "The remaining notes are on the crystal's structure and ground state.", "The gap in r²SCAN+rVV10 is typically 20 to 30% too narrow, by our tests."], "structure": {"cell": {"a": 12.337, "b": 3.786, "c": 15.347, "beta": 112.49}, "sites": [["Rb", "1a", 0, 0, 0], ["Rb", "2n", 0.3628, 0.5, 0.5733], ["In", "1f", 0, 0.5, 0.5], ["In", "2m", 0.0202, 0, 0.7145], ["In", "2m", 0.3821, 0, 0.0697], ["In", "2n", 0.2778, 0.5, 0.273], ["In", "2n", 0.3251, 0.5, 0.8337], ["S", "1e", 0.5, 0.5, 0], ["S", "2m", 0.1188, 0, 0.4578], ["S", "2m", 0.2289, 0, 0.897], ["S", "2m", 0.3767, 0, 0.3735], ["S", "2m", 0.434, 0, 0.7812], ["S", "2n", 0.0586, 0.5, 0.2107], ["S", "2n", 0.1439, 0.5, 0.6782], ["S", "2n", 0.2667, 0.5, 0.1069]], "relaxed_in": "r²SCAN+rVV10", "starting_structure": "a calculated one from the Materials Project", "slab": {"atoms": 162, "thickness_A": 22.7, "surface_cell": {"a": 7.57, "b": 23.08, "gamma": 90.0}}}, "values": {"surface_energy_J_per_m2": 0.42, "ionisation_energy_eV": 4.65, "electron_affinity_eV": 3.06, "ionisation_energy_hse06_eV": 4.97, "electron_affinity_hse06_eV": 2.86, "gap_at_face_eV": 1.59, "tensile_surface_stress_averaged_over_directions_N_per_m": 0.1, "outer_atoms_move_out_from_slab_middle_A": {"Rb": -0.37}}, "ground_state": {"method": "r²SCAN+rVV10", "program": "dft", "energy_above_hull_meV_per_atom": 0, "magnetic_order": "none"}, "run_times": {"this_property": ["The learned potential PET-OMat, first guess at the structure, which DFT may not use (27 atoms): 22 s on 4 vCPUs (AMD EPYC).", "The learned potential PET-OMat, screening and relaxations of candidate slabs, 4 runs: from 2.2 min (at most 128 atoms, 1 face) to 8.1 min (at most 128 atoms, 14 faces) on 16 vCPUs, summing to 19 min.", "r²SCAN+rVV10 relaxation in a fixed cell, 7 runs (cell with vacuum): from 46 s (54 atoms, 6 k-points, 6 steps) to 3.1 min (108 atoms, 6 k-points, 6 steps) on 16 vCPUs (Intel Xeon), summing to 14 min.", "r²SCAN+rVV10 single point, 18 runs: from 13 s (54 atoms, 12 k-points) to 3.3 min (54 atoms, 75 k-points, cell with vacuum) on 16 vCPUs (Intel Xeon), summing to 18 min.", "r²SCAN+rVV10 single point with band energies, 4 runs: from 13 s (27 atoms, 18 k-points, bands at 1 k-point) to 5.7 min (108 atoms, 6 k-points, bands at 14 k-points, cell with vacuum) on 16 vCPUs (Intel Xeon), summing to 14 min.", "HSE06 single point with band energies (27 atoms, 18 k-points, bands at 2 k-points): 42 s on 32 vCPUs (Intel Xeon).", "HSE06 single point, 3 runs (2 k-points, cell with vacuum): from 92 s (54 atoms) to 7.4 min (108 atoms) on 16 vCPUs (Intel Xeon), summing to 12 min.", "Together these used 21 vCPU-hours.", "These runs were for 5 cuts of its faces together."]}}